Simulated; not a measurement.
{"formula": "CoRh2IrO8", "space_group": "P2/m", "property": "relaxed structure and formation energy", "method": {"name": "r²SCAN+U (U = 2.3 eV on Co)", "program": "our DFT code", "known_error": "On oxides and halides with a U in our tests, it missed measured formation enthalpies by 0.03 eV per atom and volumes by 1% on average. Its competing phases and elements may have used one too. Put on one zero, their energies agreed within 0.13 meV per atom in nine of ten, but about one magnetic run in fifty ended in another state."}, "notes": ["A learned potential took the relaxation's first steps, and DFT finished it. No distortion of lower symmetry was looked for, except any that an order of spins or orbitals brings, so the crystal may be unstable against one.", "The values with spin–orbit coupling rest on a further run, with no atom moved and the spins started along c. All the others leave it out. In our tests on six compounds, our DFT code and VASP differed by 0.01 eV per atom on average in the coupling's effect on the formation energy.", "The hull is built from a list of measured and predicted phases of these elements, in the same method. Most of those were relaxed by a learned potential and then loosely by DFT, which in a few left the potential's cell as it was.", "The energies of the metals with a U, and of O₂, F₂ and Cl₂, each have a shift that is fitted to measured formation enthalpies.", "The states at the Fermi level are averaged over about 0.1 eV.", "A label such as O1 counts that element's sites, in the structure's order.", "The formation energy is relative to Co's fitted energy, fcc Rh, fcc Ir and O₂'s fitted energy.", "Our list of phases has no other structure of this formula, so none was compared.", "r²SCAN+U can choose the wrong magnetic order, or give one to a crystal that really has none."], "caution": "Some of these results are doubtful; see the notes after them.", "structure": {"cell": {"a": 4.442, "b": 6.079, "c": 4.457, "beta": 90.07}, "sites": [["Co", "1a", 0, 0, 0], ["Rh", "2l", 0.5, 0.2452, 0.5], ["Ir", "1b", 0, 0.5, 0], ["O", "2m", 0.298, 0, 0.6964], ["O", "2n", 0.3006, 0.5, 0.6958], ["O", "4o", 0.1913, 0.2446, 0.1877]], "relaxed_in": "r²SCAN+U (U = 2.3 eV on Co)", "before_relaxation": {"source": "a calculated one from the Alexandria database", "space_group": "Cmmm", "cell": {"a": 6.393, "b": 6.405, "c": 6.268}, "sites": [["Co", "2a", 0, 0, 0], ["Rh", "4l", 0, 0.5, 0.2474], ["Ir", "2d", 0, 0, 0.5], ["O", "4g", 0.3041, 0, 0], ["O", "4h", 0.3024, 0, 0.5], ["O", "8n", 0, 0.1922, 0.2549]]}}, "values": {"formation_energy_eV_per_atom": -1.049, "energy_above_hull_meV_per_atom": 14, "band_gap_eV": 0.0, "states_at_fermi_level_per_eV_per_atom": 0.41, "unenhanced_sommerfeld_coefficient_mJ_per_K2_per_mol_of_atoms": 0.96, "density_g_per_cm3": 8.07, "volume_Å3_per_atom": 10.03, "magnetic_order": "ferrimagnetic", "kind_of_order_is_decided_in_this_method": true, "net_moment_μB_per_formula_unit": 0.48, "formation_energy_with_spin_orbit_eV_per_atom": -1.06, "band_gap_with_spin_orbit_eV": 0.0, "states_at_fermi_level_with_spin_orbit_per_eV_per_atom": 0.43, "dimensions_of_bonding": 3, "is_polar": false, "nearest_neighbours_Å": {"Co–O": 1.89, "Ir–O": 1.9, "Rh–O": 1.95}, "neighbours": {"Co": "6 O (2 at 1.89 and 4 at 1.91 Å) [CoO₆ octahedron, angles 77 to 103°]", "Rh": "6 O (4 at 1.95 and 2 at 1.99 Å) [RhO₆ octahedron, angles 78 to 101°]", "Ir": "6 O (2 at 1.90 and 4 at 1.96 Å) [IrO₆ octahedron, angles 75 to 105°]", "O1": "1 Co at 1.89 Å and 2 Rh at 1.95 Å", "O2": "1 Ir at 1.90 Å and 2 Rh at 1.99 Å", "O3": "1 Co at 1.91 Å, 1 Rh at 1.95 Å and 1 Ir at 1.96 Å"}, "shortest_distances_of_other_pairs_Å": {"Rh–Rh": 2.98, "Co–Ir": 3.04, "Co–Rh": 3.48, "Rh–Ir": 3.51}, "lowest_mixture_of_other_formulas": [{"formula": "Rh2IrO6", "space_group": "P4_2/mnm", "share_of_atoms": 0.75, "formation_energy_eV_per_atom": -1.078, "structure_is_by_analogy": true}, {"formula": "Co3O4", "space_group": "Fd-3m", "share_of_atoms": 0.194, "formation_energy_eV_per_atom": -1.309, "structure_is_from": "the Materials Project"}, {"formula": "O2", "share_of_atoms": 0.056}], "energy_above_that_mixture_meV_per_atom": 14}, "notes_on_the_results": {"notes": ["The crystal's structure is within 0.1 Å of space group Cmmm.", "The crystal's relaxation began in space group Cmmm with 12 atoms in the primitive cell, and didn't keep that symmetry.", "Through its 6 O, Co shares edges with 2 Ir, and corners with 8 Rh. Through its 6 O, Rh shares edges with 2 Rh, and corners with 4 Co and 4 Ir. Through its 6 O, Ir shares edges with 2 Co, and corners with 8 Rh.", "Occupations of the d shells' natural orbitals, out of 1 for each spin, with U = 2.3 eV on Co: Co, majority 0.99 × 2, 0.96, 0.35, 0.32 and minority 0.99, 0.97, 0.96, 0.36, 0.32.", "The crystal comes out as a metal with its U, which suits insulators: a U favours moments, and an order of charges or orbitals that would open a gap can be missed."]}, "run_times": {"relaxation_and_ground_state": ["The learned potential PET-OMat, first guess at the structure, which DFT may not use (12 atoms): 9 s on 4 vCPUs (Intel Xeon).", "Our DFT code, r²SCAN+U single point, 6 runs (12 atoms): from 12 s to 20 s (both of those: 72 k-points, spin-polarised) on 4 vCPUs (AMD EPYC), summing to 1.7 min.", "Our DFT code, r²SCAN+U single point, 30 runs (spin-polarised): from 9 s (12 atoms, 216 k-points, light settings) to 45 s (24 atoms, 336 k-points) on 16 vCPUs (AMD EPYC), summing to 10 min.", "Our DFT code, r²SCAN+U search for the lowest filling of the orbitals, 2 runs (12 atoms, spin-polarised, light settings): 68 s (24 k-points) and 5.3 min (32 k-points) on 4 vCPUs (AMD EPYC).", "Our DFT code, r²SCAN+U relaxation, 11 runs: from 27 s (12 atoms, 756 k-points, 5 steps) to 66 s (24 atoms, 128 k-points, spin-polarised, 10 steps) on 16 vCPUs (AMD EPYC), summing to 7.3 min.", "Our DFT code, r²SCAN+U single point, 4 runs (spin-polarised, light settings): from 12 s (12 atoms, 192 k-points) to 2.1 min (24 atoms, 96 k-points) on 16 vCPUs (AMD EPYC), summing to 3.2 min.", "Our DFT code, r²SCAN+U single point with band energies (12 atoms, 756 k-points, bands at 524 k-points, spin-polarised): 41 s on 16 vCPUs (AMD EPYC).", "Our DFT code, r²SCAN+U single point with density of states (12 atoms, 180 k-points, 1,440-point k-mesh for the density of states, spin-polarised): 21 s on 16 vCPUs (AMD EPYC).", "Our DFT code, r²SCAN+U+SOC single point with density of states (12 atoms, 180 k-points, 1,440-point k-mesh for the density of states): 4.0 min on 16 vCPUs (AMD EPYC).", "Together these used 7.4 vCPU-hours."]}}